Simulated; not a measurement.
{"formula": "ZrMo2O8", "space_group": "C2/c", "property": "refractive index and optical absorption", "method": {"name": "r²SCAN by independent particles, moved to HSE06's gap, without excitons, local fields, phonons or spin–orbit coupling", "program": "dft", "known_error": "In our tests on 54 crystals with direct gaps over 1.2 eV, it missed the refractive index measured below the gap by 3% on average, while Abbe numbers were about a quarter too high, and absorption near the edge was often only half the measured."}, "notes": ["The onsets share the error of HSE06's gap. In our tests on 35 oxides of early transition metals to which it gave over 4 eV, HSE06's gap was always wider than the measured one, mostly an edge of absorption, by 1.0 eV on average.", "The remaining notes are on the crystal's structure and ground state.", "In a wide-gap oxide of Ti, V, Nb, Ta, Mo or W, the gap in r²SCAN is typically 0 to 15% below the measured edge of absorption, by our tests."], "structure": {"cell": {"a": 11.483, "b": 7.919, "c": 7.48, "beta": 122.29}, "sites": [["Zr", "4e", 0, 0.0198, 0.25], ["Mo", "8f", 0.2172, 0.2782, 0.7584], ["O", "8f", 0.0939, 0.1134, 0.5805], ["O", "8f", 0.1324, 0.4619, 0.6655], ["O", "8f", 0.1465, 0.2036, 0.2871], ["O", "8f", 0.1536, 0.1646, 0.9384]], "relaxed_in": "r²SCAN", "starting_structure": "a measured one from the Crystallography Open Database"}, "values": {"refractive_index_at_long_wavelengths": 2.18, "electronic_permittivity": 4.77, "refractive_index_at_589_nm": 2.25, "refractive_index_at_589_nm_by_polarisation": {"at 19° from c": 2.15, "along b": 2.28, "at 14° from a": 2.33}, "birefringence_at_long_wavelengths": 0.16, "birefringence_at_589_nm": 0.179, "abbe_number": 24, "onset_of_direct_absorption_at_1_per_μm_eV": 4.52, "onset_above_band_gap_eV": 0.17, "onset_of_direct_absorption_at_10_per_μm_eV": 4.77, "direct_absorption_at_589_nm_per_μm": 0, "efficiency_of_an_ideal_solar_cell_0.5_μm_thick_by_direct_absorption_percent": 0.0}, "ground_state": {"method": "r²SCAN", "program": "dft", "energy_above_hull_meV_per_atom": 0, "magnetic_order": "none"}, "notes_on_the_results": {"notes": ["Every transition is moved up by 1.05 eV, which makes the least direct gap 4.45 eV, as in HSE06. The band gap in HSE06 is 4.35 eV, and without phonons nothing is absorbed between the two.", "The transition across r²SCAN's least direct gap, at Γ, is weak: its Kane energy 2|p|²/m is 0.06 eV, as a mean over polarisations. That is summed over the 2 transitions within about 0.03 eV of the lowest. The first transition at that point whose mean Kane energy is 1 eV or more lies 0.98 eV higher.", "Some polarisation reaches 1 per μm at 4.48 eV, and at 4.62 eV all of them do, a spread of 0.13 eV.", "Up to 11 eV, the mean ε₂, smoothed, has peaks of 8.0 at 6.1 eV and 5.7 at 8.9 eV."]}, "run_times": {"this_property": ["HSE06 single point with band energies (22 atoms, 3×3×3 k-mesh, bands at 2 k-points): 53 s on 16 vCPUs (AMD EPYC).", "r²SCAN single point with independent-particle optics, 2 runs (22 atoms, 60 k-points): 33 s (1 k-point for the optics, 64 empty bands) and 14 min (94 empty bands) on 4 vCPUs (Intel Xeon).", "Together these used 72 vCPU-minutes."]}}